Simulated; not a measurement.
{"formula": "SrCa2CuF8", "space_group": "P-1", "property": "relaxed structure and formation energy", "method": {"name": "r²SCAN+U (U = 3 eV on Cu)", "program": "dft", "known_error": "On oxides, oxysalts and halides of mono- and divalent Cu in our tests, each left out of the fit of its elements' energies, it missed measured formation enthalpies by 0.02 eV per atom on average. Its competing phases and elements may have used one too. Put on one zero, their energies agreed within 0.13 meV per atom in nine of ten, but about one magnetic run in fifty ended in another state."}, "notes": ["The hull is built from a list of measured and predicted phases of these elements, in the same method. Most of those were relaxed by a learned potential and then loosely by DFT, which in a few left the potential's cell as it was.", "The energies of the metals with a U, and of O₂, F₂ and Cl₂, each have a shift that is fitted to measured formation enthalpies.", "A label such as F1 counts that element's sites, in the structure's order.", "The formation energy is relative to fcc Sr (ferromagnetic in r²SCAN, unlike the real metal; the moments lower that metal by about 8 meV per Sr atom), fcc Ca, Cu's fitted energy and F₂'s fitted energy.", "Our list of phases has no other structure of this formula, so none was compared.", "In our tests on five chlorides and bromides, the gap in r²SCAN with a U was up to 1.5 eV too narrow. We have tested no fluoride, whose gap may be several eV too narrow.", "r²SCAN+U can choose the wrong magnetic order, or give one to a crystal that really has none."], "caution": "Some of these results are doubtful; see the notes after them.", "values": {"formation_energy_eV_per_atom": -3.615, "energy_above_hull_meV_per_atom": 57, "band_gap_eV": 3.6, "gap_is_direct": false, "least_direct_gap_eV": 3.64, "density_g_per_cm3": 3.84, "volume_Å3_per_atom": 13.82, "magnetic_order": "ferromagnetic", "kind_of_order_is_decided_in_this_method": false, "net_moment_μB_per_formula_unit": 1.0, "dimensions_of_bonding": 3, "is_polar": false, "nearest_neighbours_Å": {"Cu–F": 1.89, "Ca–F": 2.24, "Sr–F": 2.38}, "neighbours": {"Sr": "8 F (2 at 2.38, 2 at 2.45 and 4 at 2.52 Å) [SrF₈ cube]", "Ca": "8 F at 2.24 to 2.64 Å [distorted CaF₈ cube]", "Cu": "8 F (4 at 1.89 to 1.97 and 4 at 2.79 to 2.81 Å) [CuF₄ square, angles 83 to 97°]", "F1": "2 Ca at 2.24 and 2.25 Å and 1 Sr at 2.45 Å", "F2": "1 Cu at 1.89 Å, 2 Ca at 2.46 and 2.64 Å and 1 Sr at 2.52 Å", "F3": "2 Cu at 1.97 and 2.79 Å and 2 Ca at 2.35 and 2.42 Å", "F4": "2 Ca at 2.31 and 2.45 Å and 2 Sr at 2.38 and 2.52 Å"}, "shortest_distances_of_other_pairs_Å": {"Ca–Cu": 3.57, "Sr–Ca": 3.75, "Ca–Ca": 3.76, "Sr–Cu": 3.87, "Sr–Sr": 3.94, "Cu–Cu": 3.94}, "lowest_mixture_of_other_formulas": [{"formula": "CaCuF4", "space_group": "I4/mcm", "share_of_atoms": 0.5, "formation_energy_eV_per_atom": -3.088, "structure_is_from": "the Materials Project"}, {"formula": "CaF2", "space_group": "Fm-3m", "share_of_atoms": 0.25, "formation_energy_eV_per_atom": -4.259, "structure_is_from": "the Materials Project"}, {"formula": "SrF2", "space_group": "Fm-3m", "share_of_atoms": 0.25, "formation_energy_eV_per_atom": -4.254, "structure_is_from": "the Materials Project"}], "energy_above_that_mixture_meV_per_atom": 57}, "structure": {"cell": {"a": 3.942, "b": 5.481, "c": 7.738, "alpha": 84.73, "beta": 89.01, "gamma": 85.31}, "sites": [["Sr", "1a", 0, 0, 0], ["Ca", "2i", 0.4908, 0.4794, 0.2591], ["Cu", "1b", 0, 0, 0.5], ["F", "2i", 0.032, 0.3221, 0.7604], ["F", "2i", 0.0528, 0.1833, 0.284], ["F", "2i", 0.4015, 0.7659, 0.4794], ["F", "2i", 0.5071, 0.7371, 0.9831]], "relaxed_in": "r²SCAN+U (U = 3 eV on Cu)", "before_relaxation": {"source": "a calculated one from the Alexandria database", "space_group": "P-1", "cell": {"a": 4.065, "b": 5.564, "c": 7.833, "alpha": 84.94, "beta": 88.61, "gamma": 86.45}, "sites": [["Sr", "1a", 0, 0, 0], ["Ca", "2i", 0.4703, 0.4837, 0.2561], ["Cu", "1b", 0, 0, 0.5], ["F", "2i", 0.0442, 0.3378, 0.7714], ["F", "2i", 0.086, 0.165, 0.2841], ["F", "2i", 0.3715, 0.7539, 0.4854], ["F", "2i", 0.4912, 0.7406, 0.9814]]}}, "notes_on_the_results": {"notes": ["DFT reaches this structure both by itself and after a learned potential has taken the relaxation's first steps. No distortion of lower symmetry was looked for, except any that an order of spins or orbitals brings, so the crystal may be unstable against one.", "The lowest orders that were compared lie within 1 meV per magnetic atom of each other, so in this method the crystal would order only below about 10 K, if at all, unless other pairs of spins couple more strongly.", "Through its 8 F, Sr shares edges with 2 Sr, 8 Ca and 2 Cu. Through its 8 F, Ca shares edges with 4 Sr, 4 Ca and 4 Cu. Through its 8 F, Cu shares edges with 2 Sr, 8 Ca and 2 Cu.", "The magnetic order is undecided, since the lowest states are too close to rank with confidence.", "The gap depends on the order: in r²SCAN+U and on the same k-points, another state, with opposed spins and no net moment, has a gap that is 0.05 eV wider.", "Occupations of the d shells' natural orbitals, out of 1 for each spin, with U = 3 eV on Cu: Cu, majority 1.00 × 2, 0.99 × 3 and minority 1.00 × 2, 0.99, 0.98, 0.22.", "The electrons with a U may settle in several states, and this is the lowest that a search found in this cell.", "The band gap runs from the top of the valence bands at the zone-boundary point k = (0.5, 0, 0.5) in the majority spin to the bottom of the conduction bands at Γ in the other. The least direct gap within one spin lies at Γ. Here k is in the reciprocal axes of the conventional cell."]}, "run_times": {"relaxation_and_ground_state": ["The learned potential PET-MAD, first guess at the structure, which DFT may not use (12 atoms): 20 s on 4 vCPUs (AMD EPYC).", "r²SCAN+U single point, 16 runs: from 10 s (12 atoms, 40 k-points, spin-polarised, light settings) to 27 s (24 atoms, 18 k-points, spin-polarised, light settings) on 4 vCPUs, summing to 5.0 min.", "r²SCAN+U single point, 7 runs (spin-polarised): from 6 s (24 atoms, 24 k-points, light settings) to 32 s (24 atoms, 120 k-points) on 16 vCPUs, summing to 1.8 min.", "r²SCAN+U search for the lowest filling of the orbitals, 3 runs (12 atoms, 18 k-points, spin-polarised, light settings): 16 to 19 s each on 4 vCPUs (AMD EPYC), summing to 51 s.", "r²SCAN+U relaxation, 2 runs (12 atoms, spin-polarised, 5 steps): 13 s (36 k-points) and 17 s (60 k-points) on 16 vCPUs (AMD EPYC).", "r²SCAN+U single point with band energies, 2 runs (12 atoms, 240 k-points, spin-polarised): 23 s (bands at 54 k-points) and 29 s (bands at 215 k-points) on 16 vCPUs (AMD EPYC).", "Together these used 76 vCPU-minutes."]}}